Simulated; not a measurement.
{"formula": "Ba3V2O8", "space_group": "R-3m", "property": "the electronic and static permittivities, Born charges and optical vibrations at Γ", "method": {"name": "the dielectric response, starting from the crystal as relaxed in HSE06+D3", "program": "our DFT code", "run_in": "HSE06+D3", "as_run": ["Our DFT code calculated the response to a field and the vibrations at Γ by perturbation theory in HSE06+D3, for the relaxed crystal. The force constants come from a coarser k-mesh than usual, and are corrected by the change that r²SCAN shows between the two."], "by_quantity": ["birefringence: HSE06+D3, of the electrons alone, at long wavelengths; in size", "refractive index: HSE06+D3, of the electrons alone, at long wavelengths"], "in_general": "Perturbation theory gives the electronic permittivity and, except in most magnets, the Born charges. Where it can't take the ground state's functional, another stands in. Harmonic vibrations give the ions' part. Against measurements, r²SCAN's electronic permittivity was typically 5% off (HSE06's 2%), at worst 31% high or 66% low, and the top frequency 3%. Across 120 crystals, r²SCAN's static permittivity was typically 4% off below 20, and 21% above. Our DFT code gives the electrons' response and force constants. A repeat uses VASP. Our own scripts take slopes where runs give only forces or Berry phases, impose symmetry and sum rules, find the modes, and apply Gonze and Lee's formulas."}, "notes": ["Our DFT code calculated the response to a field and the vibrations at Γ by perturbation theory in HSE06+D3, for the relaxed crystal. The force constants come from a coarser k-mesh than usual, and are corrected by the change that r²SCAN shows between the two."], "structure": {"cell": {"a": 5.72, "c": 21.093}, "sites": [["Ba", "3a", 0, 0, 0], ["Ba", "6c", 0, 0, 0.2048], ["V", "6c", 0, 0, 0.4069], ["O", "6c", 0, 0, 0.3273], ["O", "18h", 0.1613, 0.8387, 0.5658]], "relaxed_in": "HSE06+D3", "starting_structure": "a measured one from the Crystallography Open Database"}, "values": {"electronic_permittivity": 3.58, "static_permittivity": 18.4, "refractive_index": 1.893, "birefringence": 0.016, "lowest_optical_vibration_at_Γ_in_cm⁻¹": 44, "highest_vibration_at_Γ_without_the_longitudinal_shift_in_cm⁻¹": 911, "highest_vibration_at_Γ_with_the_longitudinal_shift_in_cm⁻¹": 973}, "notes_on_the_results": {"notes": ["Electronic permittivity ε∞, with the ions held: 3.56 in the plane of a and b and 3.62 along c, with a mean of 3.58. Well below the gap and above the vibrations, the mean gives a refractive index of 1.893, and the birefringence is 0.016, with the higher index for a field along c.", "Born charges in e, as means over directions: Ba1 +2.76, Ba2 +3.04 (principal values +2.82, +2.82 and +3.48), V +3.60, O1 −1.88 (principal values −3.63, −1.01 and −1.01), O2 −2.05 (principal values −3.44, −1.36 and −1.34).", "Static permittivity, with the ions free and the cell held: 22.6 in the plane of a and b and 9.98 along c, with a mean of 18.4. Of the 14.8 that the ions add to the mean, 5.90 comes from the vibration at 44 cm⁻¹ (kinetic energy 66% Ba and 32% O), 5.04 from that at 107 cm⁻¹ (52% Ba, 36% O and 12% V) and 1.68 from that at 171 cm⁻¹ (36% Ba, 33% O and 30% V). The polar vibrations' mean frequency, weighted by what each adds and taken over inverse squares, is 64 cm⁻¹.", "Optical vibrations at Γ, without the longitudinal shift, run from 44 to 911 cm⁻¹, and number 36. The lowest one's kinetic energy is 66% Ba and 32% O, and the highest one's 96% O. With the field that a long polar wave brings, the highest frequency in any direction is 973 cm⁻¹, and that vibration's kinetic energy is 73% O and 27% V."]}, "run_times": {"this_calculation": ["Our DFT code, HSE06+D3 DFPT Γ-point phonons with their ground state (13 atoms, 25 k-points): 2.5 min on 16 vCPUs (Intel Xeon).", "Our DFT code, r²SCAN DFPT Γ-point phonons with their ground state, 2 runs (13 atoms): 7 s (25 k-points) and 21 s (4×4×4 k-mesh) on 16 vCPUs.", "Our DFT code, HSE06 single point (13 atoms, 16 k-points): 5 s on 16 vCPUs (AMD EPYC).", "Our DFT code, HSE06 DFPT permittivity and Born charges with their ground state (13 atoms, 16 k-points): 52 s on 16 vCPUs (AMD EPYC).", "Together these used 63 vCPU-minutes."]}}